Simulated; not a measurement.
{"formula": "Nd4MgIr", "space_group": "F-43m", "property": "orbital make-up of the electronic states", "method": {"name": "r²SCAN, with Löwdin's projections of the states", "program": "our DFT code", "known_error": "In our tests on 61 crystals, our DFT code and VASP agreed within 0.05 eV on a centre and 1 point on a share nine times in ten, but another choice of orbitals often changes a share by 10 to 60% of itself, and typically moves a centre by 0.1 eV, or by 0.3 for an early metal's d and 0.7 for a metal's p."}, "notes": ["Our DFT code projects the states on free atoms' orbitals, made orthogonal by Löwdin's method, and our own script averages over energy, so counts and shares are approximate.", "A shell's centre is the mean energy of the middle 80% of its filled states, over all its element's atoms, and its marks are the means around their 10% and 90% points. Its count includes its share of the bonds, so a formally empty shell has one too.", "Energies are from the Fermi level, and states are counted down to −12 eV, or −17 for Nd 5d. A shell may have gaps between its marks, so its centre is a mean and needn't be a level. Weight in a distant band can pull a mark far out, and the centre too.", "Densities of states are of both spins, and are converged to about 5%, except beside narrow peaks and in dips. Those at the Fermi level are averaged over about 0.1 eV, so beside a steep edge they take in its tail.", "The rest of the states lies in shells that aren't named, such as most elements' outer s, or in no orbital, as between the atoms. Most metals' empty p shells aren't projected on, so their neighbours' counts and shares take in part of that weight.", "The d shell of Nd is wide enough to take in part of the neighbours' states, so its weight in the filled states and at the Fermi level can be too high.", "These states are calculated without spin–orbit coupling, which would split Ir 5d.", "The remaining notes are on the crystal's structure and ground state.", "Nd is calculated as trivalent, with its 4f electrons held in the core, so their moment and levels are left out. Its PAW file is pslibrary's, regenerated with an added f projector that was set by agreement with VASP.", "The ground state's values with spin–orbit coupling are our DFT code's without it, plus the changes that VASP finds in r²SCAN, since our DFT code can't add it with our PAW files that hold 4f electrons in the core."], "values": {"filled_shells": {"Nd 5d": {"electrons_per_atom": 2.3, "centre_eV": -1.42, "lower_mark_eV": -3.3, "upper_mark_eV": -0.2}, "Ir 5d": {"electrons_per_atom": 8.1, "centre_eV": -2.63, "lower_mark_eV": -3.2, "upper_mark_eV": -1.8}}, "states_at_the_fermi_level_per_eV_per_atom": 0.73, "mean_states_per_eV_per_atom_in_ranges_from_the_fermi_level": {"−1.5 to 0 eV": 0.85, "−0.3 to 0 eV": 1.07, "0 to 0.3 eV": 0.59, "0 to 1.5 eV": 1.0}, "shares_at_the_fermi_level_percent": {"Nd 5d": 78, "Ir 5d": 4, "the rest": 18}, "states_at_the_fermi_level_per_eV_per_atom_of_its_element": {"Nd 5d": 0.86, "Ir 5d": 0.18}}, "structure": {"cell": {"a": 14.161}, "sites": [["Nd", "16e", 0.0958, 0.0958, 0.0958], ["Nd", "24f", 0.3113, 0, 0], ["Nd", "24g", 0.5615, 0.25, 0.25], ["Mg", "16e", 0.3284, 0.3284, 0.3284], ["Ir", "16e", 0.8913, 0.8913, 0.8913]], "relaxed_in": "r²SCAN", "starting_structure": "a calculated one from the Materials Project"}, "ground_state": {"method": "r²SCAN", "program": "our DFT code", "energy_above_hull_meV_per_atom": 0, "magnetic_order_without_4f_moments": "none"}, "notes_on_the_results": {"notes": ["Within 1.5 eV of the Fermi level the density of states, per eV and atom and averaged over about 0.1 eV, is highest (1.46) at +0.65 eV. It stays above half of that from +0.23 to +1.03 eV. Within 1.5 eV of the Fermi level it is lowest (0.47) at +0.15 eV."]}, "run_times": {"this_property": ["Our DFT code, r²SCAN single point with density of states (24 atoms, 5×5×5 k-mesh, 8×8×8 k-mesh for the density of states): 2.0 min on 16 vCPUs (AMD EPYC)."]}}